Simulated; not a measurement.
{"formula": "Yb2GaPO6", "space_group": "I4/m", "property": "magnetic ground state among collinear orders", "method": {"name": "r²SCAN", "program": "dft", "known_error": "On compounds of Ce, Yb and the actinides in our tests, it told rightly whether a magnet has a net moment or is an antiferromagnet in 29 of 41, and gave moments to 30 of 43 that have no magnetic order. Its competing phases and elements may have used any of our builds. Put on one zero, their energies agreed within 0.13 meV per atom in nine of ten, but about one magnetic run in fifty ended in another state."}, "notes": ["The moments are spins alone, and a site's is that within a sphere whose radius is about 0.4 of its atom's shortest bond.", "The values with spin–orbit coupling rest on a further run, with no atom moved and the spins started along c. All the others leave it out.", "r²SCAN binds trivalent Yb too weakly, by about 0.6 eV for each Yb atom beyond its usual error, and divalent YbCl₂ by 0.4, in our tests against measurement.", "r²SCAN can give a metal moments that are too large, or that the real one lacks, and can choose the wrong order."], "caution": "Some of these results are doubtful; see the notes after them.", "values": {"magnetic_order": "ferromagnetic", "kind_of_order_is_decided_in_this_method": false, "net_moment_μB_per_formula_unit": 0.27, "magnetisation_T": 0.031, "site_moments_μB": {"Yb": 0.14}, "spin_polarisation_at_fermi_level_percent": -93, "with_spin_orbit": {"net_spin_moment_μB_per_formula_unit": 0.14}, "without_it_on_the_same_k_points": {"net_spin_moment_μB_per_formula_unit": 0.25}, "list_of_orders": [{"order": "parallel spins", "energy_meV_per_magnetic_atom": 0}, {"order": "no moments", "energy_meV_per_magnetic_atom": 4.2}]}, "structure": {"cell": {"a": 5.195, "c": 7.534}, "sites": [["Yb", "4d", 0, 0.5, 0.25], ["Ga", "2a", 0, 0, 0], ["P", "2b", 0, 0, 0.5], ["O", "4e", 0, 0, 0.2676], ["O", "8h", 0.2244, 0.311, 0]], "relaxed_in": "r²SCAN", "starting_structure": "a calculated one from the Alexandria database"}, "ground_state": {"method": "r²SCAN", "program": "dft", "energy_above_hull_meV_per_atom": 365}, "notes_on_the_results": {"notes": ["By their coarse meshes of k-points, the list's energies can be several meV off.", "The polarisation is averaged over about 0.1 eV, and is negative since it favours the minority spin.", "The magnetic order is undecided, since no order with opposed spins was tried. The values are for parallel spins. The pairs that O bridges at over 140° are Yb–O–Yb at 5.20 Å (174°) and 5.26 Å (169°).", "This is the lowest state found from two collinear starts. The list's distances and energies, per Yb, are from rougher runs with fewer k-points, on the structure relaxed from parallel spins. With the full k-points, and relaxed only where that promised a gain, the best other state lies 5.5 meV per Yb higher.", "r²SCAN puts ytterbium's filled 4f states too high, which often closes a gap, and then makes its magnetic order and spin polarisation unreliable. In that functional the crystal's electrons nearly fill whole bands, so the real one may well be a semiconductor.", "Spin–orbit coupling takes the ground state's density of states at the Fermi level from 0.75 to 1.37 per eV per atom. So large a change may come from a sharp peak, and is then unreliable.", "Its moment on Yb probably comes from its 4f states lying too high, since divalent Yb has none."]}}